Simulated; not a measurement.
{"formula": "Tl4InCl5", "space_group": "I4", "property": "spin–orbit splittings at the band edges", "method": {"name": "r²SCAN with spin–orbit coupling", "program": "dft", "known_error": "In our tests on 11 semiconductors with no atom heavier than tellurium, r²SCAN's split-off energies were typically 5% under the measured ones (in Carrier and Wei, arXiv:cond-mat/0403409), while its gaps are usually too narrow, and its spin splittings have had only one test against measurement (Sakano et al., arXiv:1205.3005)."}, "notes": ["The bands, and so the gap, were made self-consistent with spin–orbit coupling, with no atom moved.", "Coordinates of k are in the reciprocal axes of the conventional cell.", "The remaining notes are on the crystal's structure and ground state.", "Without spin–orbit coupling, the gap in r²SCAN+rVV10 of a halide of Tl or Pb is typically about 10% too narrow.", "With spin–orbit coupling a gap in r²SCAN+rVV10 is usually too narrow, so it needn't be nearer the real one than the gap without."], "caution": "The crystal's structure or ground state is in some doubt; see the notes after the results.", "structure": {"cell": {"a": 9.791, "c": 6.437}, "sites": [["Tl", "8c", 0.0971, 0.2876, 0], ["In", "2a", 0, 0, 0.4087], ["Cl", "2a", 0, 0, 0.817], ["Cl", "8c", 0.0881, 0.3018, 0.5034]], "relaxed_in": "r²SCAN+rVV10", "starting_structure": "a calculated one from the Alexandria database"}, "values": {"r²SCAN_gap_without_the_coupling_eV": 2.45, "r²SCAN_gap_with_the_coupling_eV": 2.26, "valence_top_at": "near k = (0.46, 0.04, 0.46)", "conduction_bottom_at": "near k = (0.01, 0, 0.49)", "valence_spin_splitting_meV": 3, "valence_spin_splitting_coefficient_α_eV_Å": 0.06, "conduction_spin_splitting_meV": 290}, "ground_state": {"method": "r²SCAN+rVV10", "program": "dft", "energy_above_hull_meV_per_atom": 43, "magnetic_order": "none"}, "notes_on_the_results": {"notes": ["Without the coupling, neither edge is a threefold level that lies clear of the other bands, so no split-off energy is given.", "Spins at the valence edge: the band's two branches lie 2.7 meV apart. The edge lies 0.056 Å⁻¹ from the zone-boundary point k = (0.5, 0, 0.5), where time reversal makes them meet, and under 1 meV higher than the band there. Near that point they part by 2αk, with a linear coefficient α of 0.06 eV Å roughly along [1 0 −3], under 0.05 roughly along [3 2 2], and next to nothing at right angles to both. The spins mix Rashba's pattern with Dresselhaus's. Their component along any one axis makes up at most 65% of their squared length, with each direction of k weighted by its splitting squared. The points that are equivalent to it, or nearly, have other axes, and over them all the share is 38%. Rashba's pattern makes up 27% of the spins' squared length, with the same weights.", "Spins at the conduction edge: the band's two branches lie 291 meV apart, with their spins along [0 0 1]. The edge is a valley away from the k-points at which time reversal makes them meet, so it has no linear coefficient. Of such points the band comes nearest to the edge at the zone-boundary point k = (0.5, 0, 0.5), 16 meV higher, near which its branches part by 2αk, with α of 0.39 eV Å roughly along [3 0 −1], 0.28 roughly along [1 −1 3], and 0.06 at right angles to both.", "The remaining notes are on the crystal's structure and ground state.", "The crystal's relaxation moved far from the starting structure."]}, "run_times": {"this_property": ["r²SCAN single point, 2 runs (10 atoms): 19 s (32 k-points) and 22 s (160 k-points) on 4 vCPUs (Intel Xeon).", "r²SCAN single point with band energies, 3 runs (10 atoms, 32 k-points): from 14 s (bands at 15 k-points) to 24 s (bands at 46 k-points) on 4 vCPUs (Intel Xeon), summing to 55 s.", "r²SCAN+SOC single point with band energies (10 atoms, 32 k-points, with a search for the band edges over many further k-points): 35 s on 16 vCPUs (Intel Xeon).", "Together these used 16 vCPU-minutes."]}}